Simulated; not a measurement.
{"fragment": "CHCCHCHC", "formula": "C5H3", "face": "NbSi₂(10-12)", "about": "Part of a network of reactions for the thermal atomic layer deposition of NbSi2 on itself. The slab was cut from the crystal at rev-vdW-DF2's lattice (a = 4.810, c = 6.607 Å), and is 7.6 Å thick, with its lowest 52% of atoms held and Si outermost. In rev-vdW-DF2 it had the lowest surface energy, by only 1 to 3%, of 24 endings of 6 low-index faces that aren't polar, each in its smallest cell, at chemical potentials midway between those of the film's equilibria with its two neighbouring solids. In rev-vdW-DF2's tests of this slab with Cl, CO and an adatom, a finer k-mesh than the energies' moved an energy of adsorption by up to 0.006 eV (0.5%), a wider cell (where the site was the same) by 0.01 eV (1.0%), and more held layers by 0.03 eV (2.5%), where the percentages are of those energies' mean size.", "method": "Plane-wave PAW DFT. rev-vdW-DF2 made the structures and vibrations, from starts that learned potentials proposed, and r²SCAN+rVV10, optB88-vdW and RPBE are single points on those structures. optB88-vdW is close kin to rev-vdW-DF2, so their agreement shows little, and RPBE has no dispersion, so it binds large fragments too weakly. A star marks what is adsorbed. Each fragment is alone in its cell on a clean face, where a film that grows is crowded and rough. Energies are electronic, with no zero-point energy unless they say so. The slab is Nb27Si60, with its lowest 45 atoms held, in a cell of 1.53 nm² by 25 Å, with a dipole correction. Its k-mesh is 2×2 shifted for structures and 3×3 shifted for energies, which are extrapolated from a Gaussian smearing of 0.2 eV. Each energy had a search for lower electronic states. rev-vdW-DF2's also tested for a magnet, and the other methods have spin only where it found one. Free molecules and solids were relaxed in rev-vdW-DF2 too, in cells and meshes of their own, and each method has one cutoff for them and the slab. Atoms count as bonded within 1.22 times the sum of their covalent radii plus 0.1 Å, and hollows of different stacking aren't told apart. Wavenumbers are with the slab held still, so by the reduced mass the stretch of a bond to one of its atoms is too low, by up to about half where that atom is much the lighter.", "search": "The learned potential PET-MAD relaxed 112 starts, which were made by docking it at random sites. It then tried 96 changes to the lowest. Another learned potential relaxed 144 more starts. DFT relaxed 5 of the proposed structures.", "known_errors": ["Against 9 binding energies of H, O and small molecules on Ru, Rh and Ir, derived from measurements, the mean absolute error was 0.33 eV (29% of the mean size) in rev-vdW-DF2, 0.49 (43%) in r²SCAN+rVV10, 0.33 (29%) in optB88-vdW and 0.29 (25%) in RPBE. In rev-vdW-DF2, all of them were too strong. RPBE's error is mostly that of NH₃ and two alkanes, which it binds too weakly or not at all. In rev-vdW-DF2, 7 differences between them of over 0.2 eV (0.61 on average) were 25% off, and 100% had the right sign. So rev-vdW-DF2 missed our pass mark (0.2 eV and 25%, with differences under 50% off and 85% right in sign). Trends between faces are barely tested. No measured case had a halogen, a precursor or a large ligand, or was on Mo or a compound.", "A random 75 early fragments were searched again, about three times as hard and from another seed. In rev-vdW-DF2 that found a state over 0.1 eV lower (3% of a mean formation energy) in 6 of them, by at most 0.8 eV. The larger ones among them had had about 50 to 65 starts on PET-MAD, where later ones have 112."], "first_starts_that_became_something_else_on_PET-MAD": {"CHCCHCCH*": 1, "cyclo[CCHCCHCH]*": 1}, "formation_energy_eV": {"reaction": "5 CH4(g) → CHCCHCHC* + 8.5 H2(g)", "rev-vdW-DF2": 5.3, "r²SCAN+rVV10": 6.03, "optB88-vdW": 5.32, "RPBE": 7.06, "range": "1.76 eV, 30% of their mean size (0.73 eV without RPBE)", "signs": "agree"}, "in_rev-vdW-DF2": {"bonded": "C to 2 Nb and 1 Si; C to 1 Nb; C to 1 Si; C to 1 Nb and 1 Si (×2)", "bonds_to_the_slab_Å": {"C1–Si(s)": [1.86], "C1–Nb(s)": [2.22, 2.3], "C2–Nb(s)": [2.52], "C4–Si(s)": [1.95], "C6–Si(s)": [1.88], "C6–Nb(s)": [2.64], "C7–Si(s)": [1.86], "C7–Nb(s)": [2.48]}, "own_bonds_Å": {"C1–C2": 1.4, "C2–H3": 1.1, "C2–C4": 1.51, "C4–H5": 1.1, "C4–C6": 1.5, "C6–C7": 1.41, "C7–H8": 1.1}, "bader_charge_e": -3.46, "bader_charges_e": {"C1": -1.26, "C2": -0.12, "H3": 0.04, "C4": -0.53, "H5": 0.04, "C6": -0.79, "C7": -0.88, "H8": 0.04}, "work_function_eV": {"clean": 4.98, "with_it": 4.64}, "d_band_centre_of_the_bonded_atoms_when_clean_eV": 0.6, "largest_move_of_a_slab_atom_Å": 0.71, "poses_and_their_eV_above_it_on_the_structures_mesh": [["C to 2 Nb and 1 Si; C to 1 Nb; C to 1 Si; C to 1 Nb and 1 Si (×2)", 0.0], ["C to 1 Nb and 2 Si; C to 1 Nb and 1 Si (×2)", 0.1], ["C to 1 Nb and 2 Si; C to 1 Nb (×2); C to 2 Nb; C to 1 Nb and 1 Si", 0.16], ["C to 1 Nb and 2 Si; C to 1 Nb and 1 Si (×2)", 0.2], ["C to 2 Nb and 1 Si; C to 1 Nb and 1 Si (×2)", 0.44]], "structure_Å": "C1 0.00 0.00 0.15; C2 1.00 0.52 0.97; H3 1.42 -0.11 1.76; C4 1.48 1.95 1.09; H5 1.90 2.15 2.09; C6 0.79 3.15 0.52; C7 1.26 4.44 0.82; H8 2.09 4.52 1.55; Nb(s) -1.24 0.66 -1.58; Nb(s) 1.79 -0.49 -1.20; Si(s) -0.60 -1.71 -0.24; Si(s) 2.77 2.01 -0.37; Nb(s) 1.99 4.28 -1.54; Si(s) -0.69 3.02 -0.64; Si(s) 0.61 6.04 0.13"}, "run_times": ["a search for a fragment's poses with the learned potential PET-MAD (95 atoms): 662 s on 16 vCPUs (AMD EPYC).", "relaxations with a learned potential, and not DFT (95 atoms): 9 s on one shared H100.", "rev-vdW-DF2 relaxation of a slab, 6 runs (87 to 95 atoms): 33 to 116 s each on 16 vCPUs (AMD EPYC, Intel Xeon).", "rev-vdW-DF2 single point on a slab, with a search for lower electronic states, 4 runs (87 to 95 atoms): 16 to 232 s each on 16 vCPUs (AMD EPYC).", "r²SCAN+rVV10 single point on a slab, with a search for lower electronic states, 2 runs (87 to 95 atoms): 89 to 197 s each on 16 vCPUs (AMD EPYC, Intel Xeon).", "optB88-vdW single point on a slab, with a search for lower electronic states, 2 runs (87 to 95 atoms): 48 to 53 s each on 16 vCPUs (AMD EPYC).", "RPBE single point on a slab, with a search for lower electronic states, 2 runs (87 to 95 atoms): 24 to 42 s each on 16 vCPUs (AMD EPYC).", "rev-vdW-DF2 force constants of an adsorbate by finite differences in the DFT code, 2 runs (95 atoms): 490 to 491 s each on 16 vCPUs (Intel Xeon)."]}